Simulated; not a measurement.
{"formula": "Sn(PO4)(OH)", "space_group": "P-1", "property": "relaxed structure and formation energy", "method": {"name": "r²SCAN", "program": "dft", "known_error": "On oxides and halides in our tests, it missed measured formation enthalpies by 0.07 eV per atom and volumes by 1% on average. Its competing phases and elements may have used any of our builds. Put on one zero, their energies agreed within 0.13 meV per atom in nine of ten, but about one magnetic run in fifty ended in another state."}, "notes": ["A learned potential took the relaxation's first steps, and DFT finished it. No distortion of lower symmetry was looked for, except any that an order of spins or orbitals brings, so the crystal may be unstable against one.", "The values with spin–orbit coupling rest on a further run, with no atom moved. All the others leave it out.", "The hull is built from a list of measured and predicted phases of these elements, in the same method. Most of those were relaxed by a learned potential and then loosely by DFT, which in a few left the potential's cell as it was.", "A label such as Sn1 counts that element's sites, in the structure's order.", "The relaxed crystal is itself among the listed phases, one from the Materials Project.", "The gap in r²SCAN is typically 20 to 30% too narrow, by our tests."], "caution": "Some of these results are doubtful; see the notes after them.", "structure": {"cell": {"a": 5.286, "b": 5.315, "c": 7.49, "alpha": 106.47, "beta": 108.16, "gamma": 98.58}, "sites": [["Sn", "1a", 0, 0, 0], ["Sn", "1h", 0.5, 0.5, 0.5], ["H", "2i", 0.14, 0.5189, 0.1903], ["P", "2i", 0.406, 0.0716, 0.7387], ["O", "2i", 0.1552, 0.3651, 0.237], ["O", "2i", 0.2686, 0.153, 0.8904], ["O", "2i", 0.2741, 0.8266, 0.1503], ["O", "2i", 0.3199, 0.7625, 0.6368], ["O", "2i", 0.3243, 0.2102, 0.5842]], "relaxed_in": "r²SCAN", "before_relaxation": {"source": "a calculated one from the Materials Project", "space_group": "P-1", "cell": {"a": 5.357, "b": 5.359, "c": 7.578, "alpha": 106.24, "beta": 108.17, "gamma": 98.67}, "sites": [["Sn", "1a", 0, 0, 0], ["Sn", "1h", 0.5, 0.5, 0.5], ["H", "2i", 0.1558, 0.5226, 0.1864], ["P", "2i", 0.4053, 0.0701, 0.7381], ["O", "2i", 0.1569, 0.3681, 0.2351], ["O", "2i", 0.267, 0.1515, 0.8879], ["O", "2i", 0.276, 0.8247, 0.1507], ["O", "2i", 0.3202, 0.7612, 0.6386], ["O", "2i", 0.3235, 0.2074, 0.5832]]}}, "values": {"formation_energy_eV_per_atom": -1.972, "energy_above_hull_meV_per_atom": 9, "cohesive_energy_eV_per_atom": 4.87, "band_gap_eV": 4.11, "gap_is_direct": true, "least_direct_gap_eV": 4.11, "density_g_per_cm3": 4.14, "volume_Å3_per_atom": 11.57, "magnetic_order": "none", "formation_energy_with_spin_orbit_eV_per_atom": -1.969, "band_gap_with_spin_orbit_eV": 4.11, "least_direct_gap_with_spin_orbit_eV": 4.11, "dimensions_of_bonding": 3, "is_polar": false, "nearest_neighbours_Å": {"H–O": 0.98, "P–O": 1.53, "Sn–O": 2.02}, "neighbours": {"Sn1 and Sn2": "6 O at 2.02 to 2.07 Å [SnO₆ octahedron, angles 87 to 93°]", "H": "1 O at 0.98 Å, facing 1 O at 1.83 Å (O–H···O 155°)", "P": "4 O (3 at 1.53 and 1 at 1.56 Å)", "O1": "1 H at 0.98 Å and 2 Sn at 2.06 and 2.07 Å (Sn–O–Sn 131°)", "O2, O3, O4 and O5": "1 P at 1.53 to 1.56 Å and 1 Sn at 2.02 to 2.05 Å (P–O–Sn 131 to 143°)"}, "shortest_distances_of_other_pairs_Å": {"Sn–Sn": 3.76}, "lowest_mixture_of_other_formulas": [{"formula": "SnP2O7", "space_group": "P-1", "share_of_atoms": 0.625, "formation_energy_eV_per_atom": -2.238, "structure_is_from": "the Materials Project"}, {"formula": "H2O", "space_group": "Cmc2_1", "share_of_atoms": 0.188, "formation_energy_eV_per_atom": -1.045, "structure_is_from": "the Materials Project"}, {"formula": "SnO2", "space_group": "P4_2/mnm", "share_of_atoms": 0.188, "formation_energy_eV_per_atom": -1.869, "structure_is_from": "the Materials Project"}], "energy_above_that_mixture_meV_per_atom": -27}, "notes_on_the_results": {"notes": ["Through its 6 O, each Sn shares corners with 2 Sn (Sn–O–Sn 131°) and 4 P. Through its 4 O, P shares corners with 4 Sn.", "The formation energy is relative to grey Sn, H₂ molecules, black P (measured enthalpies usually start from red P or else from white P, which lies higher) and O₂ molecules.", "The crystal lies 9 meV per atom above another structure of this formula, one built by analogy with a form of HSiPO₅, in space group P2_1/c. That structure has a formation energy of −1.982 eV per atom and 11.1 Å³ per atom, and is listed with 32 atoms in its primitive cell. On its own mesh of k-points, that structure's gap is 4.0 eV in r²SCAN.", "No moments survive from a start with parallel spins.", "The band gap is direct, at Γ."]}, "run_times": {"relaxation_and_ground_state": ["The learned potential PET-MAD, first guess at the structure, which DFT may not use (16 atoms): 17 s on 4 vCPUs (AMD EPYC).", "r²SCAN single point, 2 runs (16 atoms): 11 s (60 k-points, spin-polarised) and 19 s (245 k-points) on 4 vCPUs (AMD EPYC).", "r²SCAN relaxation (16 atoms, 60 k-points, 6 steps): 9 s on 16 vCPUs (Intel Xeon 6975P-C).", "r²SCAN single point with band energies (16 atoms, 60 k-points, bands at 184 k-points): 6 s on 16 vCPUs (AMD EPYC).", "r²SCAN single point with band energies (16 atoms, 60 k-points, bands at 7 k-points): 15 s on 4 vCPUs (Intel Xeon).", "r²SCAN single point (16 atoms, 45 k-points): 12 s on 4 vCPUs (Intel Xeon).", "r²SCAN+SOC single point with band energies (16 atoms, 45 k-points, bands at 13 k-points): 7 s on 16 vCPUs (AMD EPYC).", "Together these used 11 vCPU-minutes."]}}